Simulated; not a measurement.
{"material": "ZrO2 with Ti on 6.25% of the cation sites, as a (111) film at +3% biaxial strain", "wanted": "its permittivity, stiffness and piezoelectric constants", "series": ["Fluorite oxides with 2 Ti on cation sites, in a cell of 32 formula units, as a (111) film at +3% strain: the host changes", "ZrO2 with 2 X on cation sites, in a cell of 32 formula units, as a (111) film at +3% strain: the element X changes", "ZrO2 with 2 Ti on cation sites, in a cell of 32 formula units, as a (111) film: the strain changes"], "method": "Plane-wave PAW DFT in our DFT code, at 0 K, in a neutral periodic cell of 32 formula units, Zr30Ti2O64, with a smooth cutoff centred at 570 eV (510 in HSE06). Structures were searched with the learned potential PET-MAD, and relaxed on the forces of r²SCAN+rVV10. The cations are in one fixed quasi-random arrangement. The search for the tetragonal phase leans against forms in which Hf and Zr lose their eighth bond, so such a form can lie lower. The film is a bulk cell with no surfaces, whose plane is held at this strain from the same composition's stress-free polar phase (positive is tensile). It can stretch and shear out of that plane. The other phases are clamped to that plane, each in the lowest of the orientations that fit it best. One that wasn't found may last in an orientation that fits less well. Values in r²SCAN, PBEsol and LDA are each relaxed again in that functional, on its own lattice. Gaps are between the last filled and the first empty level on four k-points that include Γ, after a search for lower electronic states, and HSE06's are on the r²SCAN+rVV10 structures. Optical permittivities and Born charges are by perturbation theory, on k-points that our DFT code refines. The ions' harmonic response, the stiffness and the Berry phases are by finite differences on the k-point (¼, ¼, ¼).", "definitions": "Permittivities are relative and at fixed strain, stiffnesses are at fixed field, and piezoelectric constants are the proper ones. All are those of one domain, with no part from moving walls, hopping defects or a change of phase. Axes 1, 2 and 3 are x, y and z, which lie along or near each cell's a, b and c. In the polar phase a is the long axis, and c points along the polarisation as counted from the fluorite structure. The tetragonal phase has a cell like the fluorite's, and its fourfold axis is that of its largest shift, which is usually a. d33f is along the normal of the film, with the plane across it clamped. A mean is a third of the trace. Stiffnesses are the slopes of the stress in the strained state, and C13 is that of σ3. The effective polar frequency is that at which one vibration with all the Born charges' strength would give the ions' part of the permittivity. The shifts are means along axis 3, for a field or a strain along it, and linearity is tested only there. Coordinations are Hoppe's effective ones.", "known_errors": ["Mean errors of r²SCAN+rVV10 against measurements at room temperature, with marks that were set beforehand: monoclinic and polar fluorites' static permittivity, 17% on 4 values (mark 25%); bulk yttria-stabilised zirconia's static permittivity, 21% on 4 values (mark 20%) and 44% on 1 change with doping, which misses; doped tetragonal and cubic films' static permittivity, 41% on 6 values (mark 25%), which misses; yttria-stabilised zirconia's optical permittivity, 9% on 1 value (mark 10%).", "For HfO2 and its alloys alone, the sizes were off by these amounts: static permittivity −31 to +145% (8 values).", "For ZrO2 and its alloys alone, the sizes were off by these amounts: static permittivity −11 to +27% (6 values); optical permittivity +9% (1 value).", "Laboratories differ by up to about half on these permittivities. Stiffnesses, piezoelectric constants, strained films and uncompensated vacancies weren't checked against measurements.", "Against denser k-meshes, in one or two doped cells, the semilocal permittivities, stiffnesses and e33 moved by 0.2% at most, and the shears' e by under 2%, but the one k-point splits tetragonal HfO2's two equal principal values by up to 6%.", "In 16 polar cells VASP, along our DFT code's patterns of shifts, differed on average by 2.9% in the ions' part of ε33, 3.7% in e33 and 0.6% in C33.", "In 3 doped hafnias, the standard deviation between two or three quasi-random arrangements was 0 to 2% in the monoclinic phase's mean static permittivity, 1 to 5% in the polar one's, 18 to 39% in the tetragonal one's and 7 to 43% in e33.", "In 5 doped zirconias, the standard deviation between two or three quasi-random arrangements was 0 to 1% in the monoclinic phase's mean static permittivity, 1 to 10% in the polar one's, 2 to 7% in the tetragonal one's and 3 to 32% in e33."], "doubts": ["Some of these results are doubtful; see the notes after them."], "phases": {"polar orthorhombic (Pca2₁)": {"mean_static_permittivity": {"r²SCAN+rVV10": 35.9, "LDA": 35.5}, "static_permittivity_normal_to_the_film": {"r²SCAN+rVV10": 38.2, "LDA": 37.3}, "static_permittivity_11_22_33": {"r²SCAN+rVV10": [22.2, 37.2, 48.3], "LDA": [24.3, 37.5, 44.6]}, "mean_optical_permittivity": {"r²SCAN+rVV10": 5.09, "LDA": 5.58}, "e33_C_per_m2": {"r²SCAN+rVV10": -2.88, "LDA": -2.79}, "e31_C_per_m2": {"r²SCAN+rVV10": -4.54, "LDA": -3.66}, "e32_C_per_m2": {"r²SCAN+rVV10": -3.73, "LDA": -3.55}, "e15_C_per_m2": {"r²SCAN+rVV10": -0.47, "LDA": -0.57}, "e24_C_per_m2": {"r²SCAN+rVV10": 1.03, "LDA": 0.96}, "d33f_pm_per_V": {"r²SCAN+rVV10": 5.96, "LDA": 6.62}, "C11_C22_C33_GPa": {"r²SCAN+rVV10": [181, 327, 349], "LDA": [229, 332, 352]}, "C23_C13_C12_GPa": {"r²SCAN+rVV10": [93, 31, 42], "LDA": [94, 53, 60]}, "C44_C55_C66_GPa": {"r²SCAN+rVV10": [66, -19, 65], "LDA": [67, -3, 75]}, "gap_eV": {"r²SCAN+rVV10": 3.5, "LDA": 3.03, "HSE06": 4.76}, "lattice_constants_A": {"r²SCAN+rVV10": [5.349, 5.102, 5.106], "LDA": [5.276, 5.056, 5.053]}, "no_value": {"r²SCAN": "It distorted past our own limits for counting it as that phase, or changed its variant. It ended 0.33 Å rms from the pure polar phase, with 8 atoms over 0.7 Å from its sites, and 42% of the way to the monoclinic phase.", "PBEsol": "It distorted past our own limits for counting it as that phase, or changed its variant. It ended 0.35 Å rms from the pure polar phase, with 8 atoms over 0.7 Å from its sites, and 42% of the way to the monoclinic phase."}, "what_explains_them_in_r²SCAN+rVV10": {"angles_deg": [92.3, 92.1, 91.8], "volume_per_cation_site_A3": 34.76, "density_g_per_cm3": 5.756, "by_element": {"Ti": {"coordination": 5.4, "bond_A": 1.97, "bader_charge_e": 2.36, "mean_born_charge_e": 5.36, "shift_against_O_pm_per_MV_per_cm": 1.71, "shift_against_O_pm_per_percent_of_strain": -1.33}, "Zr": {"coordination": 6.3, "bond_A": 2.14, "bader_charge_e": 2.69, "mean_born_charge_e": 5.4, "shift_against_O_pm_per_MV_per_cm": 1.94, "shift_against_O_pm_per_percent_of_strain": -1.9}, "O": {"coordination": 3.1, "bond_A": 2.128, "bader_charge_e": -1.34, "mean_born_charge_e": -2.7}}, "mean_stress_in_the_plane_GPa": 6.1, "anions'_mean_polar_shift_A": 0.198, "effective_polar_frequency_per_cm": 248, "ions'_part_of_the_permittivity_33": {"linear": 43.1, "between fields of ±1 MV/cm": 44.0}, "with_the_ions_clamped": {"e33_C_per_m2": 0.55, "C33_GPa": 419}, "ions'_part_of_e33_C_per_m2": {"linear": -3.43, "between strains of ±0.5%": -3.45}}}, "tetragonal (P4₂/nmc)": {"orientation": "It has its fourfold axis at about 55° to the film's normal.", "mean_static_permittivity": {"r²SCAN+rVV10": 46.4, "r²SCAN": 61.5, "PBEsol": 47.3, "LDA": 41.7}, "static_permittivity_normal_to_the_film": {"r²SCAN+rVV10": 29.4, "r²SCAN": 32.4, "PBEsol": 30.6, "LDA": 27.9}, "static_permittivity's_principal_values": {"r²SCAN+rVV10": [18.6, 35.9, 84.8], "r²SCAN": [18.6, 38.1, 127.9], "PBEsol": [20.0, 36.8, 85.1], "LDA": [20.1, 34.3, 70.7]}, "mean_optical_permittivity": {"r²SCAN+rVV10": 5.08, "r²SCAN": 5.04, "PBEsol": 5.54, "LDA": 5.56}, "gap_eV": {"r²SCAN+rVV10": 3.84, "r²SCAN": 3.84, "PBEsol": 3.41, "LDA": 3.4, "HSE06": 5.13}, "lattice_constants_A": {"r²SCAN+rVV10": [5.278, 5.098, 5.123], "r²SCAN": [5.303, 5.112, 5.132], "PBEsol": [5.257, 5.086, 5.112], "LDA": [5.197, 5.052, 5.076]}, "share_of_Hf_and_Zr_with_eight_bonds_of_those_that_vacancies_allow": {"r²SCAN+rVV10": 0.4, "r²SCAN": 0.33, "PBEsol": 0.33, "LDA": 0.6}, "what_explains_them_in_r²SCAN+rVV10": {"angles_deg": [92.2, 92.7, 92.7], "volume_per_cation_site_A3": 34.36, "density_g_per_cm3": 5.825, "by_element": {"Ti": {"coordination": 5.0, "bond_A": 1.937, "bader_charge_e": 2.35, "mean_born_charge_e": 5.21, "shift_against_O_pm_per_MV_per_cm": 1.14}, "Zr": {"coordination": 6.2, "bond_A": 2.137, "bader_charge_e": 2.69, "mean_born_charge_e": 5.38, "shift_against_O_pm_per_MV_per_cm": 2.71}, "O": {"coordination": 3.1, "bond_A": 2.121, "bader_charge_e": -1.33, "mean_born_charge_e": -2.69}}, "mean_stress_in_the_plane_GPa": 3.8, "anions'_mean_tetragonal_shift_along_a_b_c_A": [0.34, 0.0, 0.03], "effective_polar_frequency_per_cm": 214, "ions'_part_of_the_permittivity_33": {"linear": 56.0, "between fields of ±1 MV/cm": 59.9}}}, "monoclinic (P2₁/c)": {"orientation": "It has its long axis (when stress-free) at about 55° to the film's normal, its twofold axis at about 55° to the film's normal and the normal within its obtuse angle.", "mean_static_permittivity": {"r²SCAN+rVV10": 23.1, "r²SCAN": 23.6, "PBEsol": 24.0, "LDA": 22.4}, "static_permittivity_normal_to_the_film": {"r²SCAN+rVV10": 23.4, "r²SCAN": 23.8, "PBEsol": 24.2, "LDA": 22.6}, "static_permittivity's_principal_values": {"r²SCAN+rVV10": [18.2, 24.4, 26.8], "r²SCAN": [18.3, 24.9, 27.8], "PBEsol": [18.6, 25.5, 27.9], "LDA": [17.8, 23.8, 25.7]}, "mean_optical_permittivity": {"r²SCAN+rVV10": 5.13, "r²SCAN": 5.09, "PBEsol": 5.58, "LDA": 5.58}, "gap_eV": {"r²SCAN+rVV10": 3.55, "r²SCAN": 3.53, "PBEsol": 3.18, "LDA": 3.2, "HSE06": 4.81}, "lattice_constants_A": {"r²SCAN+rVV10": [5.153, 5.34, 4.98], "r²SCAN": [5.179, 5.348, 4.995], "PBEsol": [5.139, 5.333, 4.964], "LDA": [5.087, 5.3, 4.925]}, "what_explains_them_in_r²SCAN+rVV10": {"angles_deg": [91.0, 95.9, 91.3], "volume_per_cation_site_A3": 34.06, "density_g_per_cm3": 5.876, "by_element": {"Ti": {"coordination": 5.9, "bond_A": 2.021, "bader_charge_e": 2.35, "mean_born_charge_e": 5.21, "shift_against_O_pm_per_MV_per_cm": 1.12}, "Zr": {"coordination": 6.7, "bond_A": 2.143, "bader_charge_e": 2.68, "mean_born_charge_e": 5.34, "shift_against_O_pm_per_MV_per_cm": 0.67}, "O": {"coordination": 3.4, "bond_A": 2.132, "bader_charge_e": -1.33, "mean_born_charge_e": -2.67}}, "mean_stress_in_the_plane_GPa": 1.0, "effective_polar_frequency_per_cm": 326, "ions'_part_of_the_permittivity_33": {"linear": 19.9, "between fields of ±1 MV/cm": 19.9}}}}, "changes": {"from": "ZrO2 with Ti on 6.25% of the cation sites, as a (111) film at 0% biaxial strain", "the polar phase's static permittivity normal to the film": {"r²SCAN+rVV10": 11.1, "LDA": 11.0, "methods_agree_on_the_sign": "yes"}, "the polar phase's e33, in C/m²": {"r²SCAN+rVV10": -0.71, "LDA": -0.83, "methods_agree_on_the_sign": "yes"}, "the polar phase's d33 with its plane clamped, in pm/V": {"r²SCAN+rVV10": 8.25, "LDA": 7.95, "methods_agree_on_the_sign": "yes"}, "the tetragonal phase's static permittivity normal to the film, with its fourfold axis at about 55° to the film's normal": {"r²SCAN+rVV10": -8.6, "r²SCAN": -8.3, "PBEsol": -10.0, "LDA": -9.6, "methods_agree_on_the_sign": "yes", "note": "In at least one method the other case's tetragonal cell is far from its pure phase."}}, "r²SCAN+rVV10_structure_of_the_polar_phase": {"cell_A": [[10.694, -0.183, -0.231], [-0.15, 10.2, -0.231], [-0.15, -0.183, 10.209]], "fractional_positions": {"Ti": "0.9719 0.0002 0.9953; 0.7765 0.5118 0.7410", "Zr": "0.9852 0.9871 0.4973; 0.0122 0.7645 0.7557; 0.0133 0.7545 0.2405; 0.9781 0.4874 0.9939; 0.9918 0.4927 0.5008; 0.0101 0.2463 0.7356; 0.0131 0.2534 0.2463; 0.7650 0.9966 0.7516; 0.7663 0.0020 0.2457; 0.7395 0.7539 0.9991; 0.7361 0.7612 0.4989; 0.7704 0.4961 0.2554; 0.7292 0.2627 0.9994; 0.7402 0.2661 0.5113; 0.4894 0.9868 0.0023; 0.4881 0.9887 0.5006; 0.5074 0.7498 0.7452; 0.5147 0.7486 0.2452; 0.4793 0.4855 0.0052; 0.4869 0.4920 0.5058; 0.5095 0.2497 0.7446; 0.5176 0.2569 0.2543; 0.2678 0.9965 0.7562; 0.2692 0.9959 0.2512; 0.2381 0.7555 0.0081; 0.2343 0.7592 0.5043; 0.2600 0.5000 0.7525; 0.2640 0.4915 0.2540; 0.2338 0.2506 0.0007; 0.2411 0.2562 0.5023", "O": "0.8537 0.8633 0.8715; 0.8889 0.8632 0.6230; 0.8533 0.8650 0.3700; 0.9003 0.8709 0.1167; 0.9272 0.6039 0.8314; 0.8212 0.5996 0.5834; 0.9333 0.6009 0.3380; 0.8272 0.6059 0.0917; 0.8302 0.3829 0.8731; 0.8950 0.3708 0.6280; 0.8617 0.3611 0.3761; 0.8885 0.3591 0.1222; 0.9297 0.1010 0.8434; 0.8355 0.1121 0.5971; 0.9332 0.0982 0.3329; 0.8223 0.0985 0.0763; 0.6054 0.8796 0.8735; 0.6402 0.8972 0.6211; 0.6061 0.8875 0.3732; 0.6461 0.8861 0.1219; 0.6826 0.6381 0.8226; 0.5734 0.6607 0.5756; 0.6802 0.6525 0.3284; 0.5755 0.6516 0.0753; 0.5826 0.3646 0.8938; 0.6477 0.3994 0.6438; 0.6130 0.3906 0.3883; 0.6388 0.3925 0.1342; 0.6763 0.1481 0.8307; 0.5801 0.1580 0.5778; 0.6851 0.1566 0.3352; 0.5763 0.1490 0.0896; 0.3534 0.8613 0.8783; 0.3901 0.8649 0.6292; 0.3554 0.8635 0.3793; 0.3979 0.8622 0.1282; 0.4293 0.5978 0.8365; 0.3263 0.6042 0.5882; 0.4324 0.5947 0.3348; 0.3238 0.5987 0.0902; 0.3378 0.3700 0.8813; 0.3917 0.3658 0.6304; 0.3603 0.3621 0.3794; 0.3886 0.3554 0.1299; 0.4303 0.0993 0.8402; 0.3312 0.1038 0.5895; 0.4341 0.0998 0.3363; 0.3210 0.0927 0.0794; 0.0982 0.8978 0.8933; 0.1383 0.8934 0.6331; 0.1053 0.8848 0.3823; 0.1527 0.8720 0.1415; 0.1753 0.6582 0.8322; 0.0747 0.6557 0.5866; 0.1799 0.6497 0.3341; 0.0744 0.6450 0.0792; 0.0905 0.3840 0.8706; 0.1424 0.3893 0.6222; 0.1107 0.3888 0.3738; 0.1386 0.3800 0.1234; 0.1777 0.1553 0.8223; 0.0792 0.1520 0.5726; 0.1818 0.1547 0.3259; 0.0693 0.1337 0.0774"}}, "notes_on_the_results": {"doubts": ["In r²SCAN+rVV10 the polar cell lies 27% of the way from the pure phase to the tetragonal phase, so its piezoelectric constants can be far from an undistorted one's.", "In every method the tetragonal cell has distorted with the cell's own period, and only 33 to 60% of the Hf and Zr that could have eight bonds keep them. That can halve its permittivity."]}, "run_times": ["one phase's search with PET-MAD, and its r²SCAN+rVV10 relaxations in our DFT code, 3 runs (96 atoms): 182 to 256 s each on 4 vCPUs (AMD EPYC).", "one phase's search with PET-MAD, and its r²SCAN+rVV10 relaxations in our DFT code, 3 runs (96 atoms): 153 to 259 s each on 8 vCPUs (AMD EPYC).", "one phase's r²SCAN+rVV10 relaxations in our DFT code as a clamped film, with starts and steps from PET-MAD, 3 runs (96 atoms): 138 to 504 s each on 8 vCPUs (AMD EPYC, AMD EPYC 9755).", "r²SCAN+rVV10 relaxations and responses to fields and strains, for 3 phases, in our DFT code (96 atoms): 2,630 s on 16 vCPUs (AMD EPYC).", "the phases relaxed again in r²SCAN, in our DFT code, with steps from PET-MAD (96 atoms): 176 s on 8 vCPUs (AMD EPYC).", "r²SCAN relaxations and responses to fields and strains, for 2 phases, in our DFT code (96 atoms): 1,400 s on 16 vCPUs (Intel Xeon).", "the phases relaxed again in PBEsol, in our DFT code, with steps from PET-MAD (96 atoms): 389 s on 8 vCPUs (Intel Xeon).", "PBEsol relaxations and responses to fields and strains, for 2 phases, in our DFT code (96 atoms): 1,315 s on 16 vCPUs (Intel Xeon).", "the phases relaxed again in LDA, in our DFT code, with steps from PET-MAD (96 atoms): 218 s on 8 vCPUs (AMD EPYC).", "LDA relaxations and responses to fields and strains, for 3 phases, in our DFT code (96 atoms): 1,731 s on 16 vCPUs (Intel Xeon).", "HSE06 single points in our DFT code, with a search for lower electronic states (96 atoms): 789 s on 16 vCPUs (Intel Xeon)."]}